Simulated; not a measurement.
{"formula": "La2Ir2Al", "space_group": "Immm", "property": "optical response and colour of a metal", "method": {"name": "r²SCAN", "program": "dft", "known_error": "In our tests on 21 metals, its reflectance near 633 nm missed the measured one by 4 percentage points in the median, but by 19 to 28 in copper, TiN and AuAl₂, and in an earlier test by 38 in VN."}, "notes": ["The spectrum is that of independent particles, without local fields or spin–orbit coupling. The free electrons' damping isn't calculated, but taken as 0.1 eV. The transitions between bands are smeared by 0.1 eV, and their lifetimes, which would smooth peaks and dips, are left out.", "A reflectance is a flat surface's at normal incidence, and the colour is that of its mirror reflection in daylight. They and ε are means over polarisations. The film is free-standing and has that mean ε, and the sunlight is AM1.5G. The sphere is far smaller than the wavelength, and a value for a range is a mean over photon energy. The dip is the lowest clear local minimum from 390 to 750 nm, and its place is only rough.", "r²SCAN misplaces the f levels of La, so the transitions from or to them are unreliable.", "The lowest plasmon is taken as the first energy at which ε₁ rises through zero with an ε₂ under 2, or under 5 if that zero is sharp. The strongest peak of energy loss can lie far higher. Over 8 eV ε₁ often grazes zero, so the plasmon can be many eV wide, and another zero could have counted. Its energy hasn't been tested against measurement."], "values": {"unscreened_plasma_energy_of_free_electrons_eV": 3.52, "least_unscreened_plasma_energy_over_polarisations_eV": 2.69, "polarisation_of_plasmon_and_onset": "along a", "lowest_plasmon_eV": 12.48, "interband_onset_eV": null, "reflectance_percent": {"450 nm": 48, "550 nm": 44, "633 nm": 47, "650 nm": 48}, "permittivity_at_633_nm": {"ε1": 3.3, "ε2": 14}, "dip_in_reflectance": {"wavelength_nm": 530, "reflectance_percent": 43}, "interband_ε2": {"0.5 eV": 59, "0.75 eV": 38, "1 eV": 32, "1.25 eV": 27, "1.5 eV": 20, "2 eV": 14, "3 eV": 19, "5 eV": 8.5}, "colour_CIELAB": {"L*": 73, "a*": 4, "b*": -3, "C*": 5}, "sunlight_absorbed_by_an_opaque_piece_percent": 45, "daylight_through_a_10_nm_film_percent": 30, "width_of_hyperbolic_range_eV": 0.0, "absorption_of_a_small_sphere_in_water_um2_per_um3": {"400 to 700 nm": 13, "700 to 1350 nm": 6.0}, "mean_interband_ε2_from_800_to_2500_nm": 33}, "structure": {"cell": {"a": 4.199, "b": 5.948, "c": 8.961}, "sites": [["La", "4i", 0, 0, 0.305], ["Ir", "4g", 0, 0.2495, 0], ["Al", "2b", 0, 0.5, 0.5]], "relaxed_in": "r²SCAN", "starting_structure": "a calculated one from the Alexandria database"}, "ground_state": {"method": "r²SCAN", "program": "dft", "energy_above_hull_meV_per_atom": 33, "magnetic_order": "none"}, "notes_on_the_results": {"notes": ["The free electrons' plasma energy is 3.52 eV (4.4 along a, 3.3 along b and 2.7 along c). The plasmon is given for light polarised along a, where the crystal conducts best. That polarisation's ε₁ first rises through zero at 2.18 eV, but with an ε₂ of 11 that is too damped to count as a plasmon. The lowest zero that is sharp, or has little loss, is the plasmon at 12.48 eV. By axis, the lowest plasmons are: none under 8 eV (a zero at 2.18 eV is too damped) along a, 6.52 eV (a zero at 0.68 eV is too damped) along b and none under 8 eV (a zero at 1.52 eV is too damped) along c.", "Up to 8 eV, the mean ε₂ of the transitions between bands has a local peak of 19 at 3.0 eV. For light polarised along a, the ε₂ of the transitions between bands is already over 1 at 0.3 eV, the lowest energy that is looked at, so no onset is given. A clear window, in which it stays under 1 just above the plasmon, is looked for only where the plasmon lies under 5 eV.", "At 633 nm, by axis, ε is −3.9 + 12i along a, 8.2 + 19i along b and 5.7 + 12i along c. Depending on the polarisation, it reflects 53% along a, 48% along b and 39% along c, a contrast of 14 points.", "The absorption of a small sphere of it in water has no strong, clear peak between 0.5 and 5 eV, but rises to 63 μm² per μm³ by 5 eV. The sphere's plasmon needs ε₁ near −3.5 and a small ε₂.", "From 0.68 eV to 2.17 eV, ε₁ is negative for one polarisation and positive for another, and that is the widest of several such stretches. But to count as hyperbolic it has to be larger in size than ε₂ in both, and no such range is 0.05 eV wide. Within that stretch it comes nearest at 1.86 eV, where ε is −5.5 + 13i along a, 7.8 + 18i along b and 4.6 + 12i along c.", "The remaining notes are on the crystal's structure and ground state.", "The crystal lies 33 meV per atom above another structure of this formula, one from Alexandria in space group C2/c."]}, "run_times": {"this_property": ["r²SCAN single point with independent-particle optics (5 atoms, 576 k-points, 288-point k-mesh for the optics, 97 bands, k·p interpolation between the k-points): 73 s on 4 vCPUs (AMD EPYC)."]}}